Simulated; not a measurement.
{"formula": "Fe2MnAl", "space_group": "F-43m", "property": "plasma frequency and Fermi velocity", "method": {"name": "r²SCAN", "program": "The DFT code and BoltzTraP2 26.3.1", "known_error": "In our tests on 28 metals, its plasma frequencies missed the measured ones by 13% in the median and were mostly too high, most of all in the magnets Fe and FeSn, at 1.7 and 2.6 times the measured."}, "notes": ["BoltzTraP2 interpolated the bands from 145 irreducible k-points. The sums over the Fermi surface are at 300 K, without spin–orbit coupling. The plasma frequency is Drude's, unscreened. All electrons are taken to have one mean free path λ, which isn't calculated. Correlations that make electrons heavier are left out.", "These are the figures of the magnetic order that is given, and can change much with that order.", "The remaining notes are on the crystal's structure and ground state.", "r²SCAN puts the magnetic metals Cr, Fe and Co too low in energy beside many of their compounds, so one that has been made can seem unstable, most of all where that element is among its competing phases.", "r²SCAN can give a metal moments that are too large, or that the real one lacks, and can choose the wrong order."], "caution": "The crystal's structure or ground state is in some doubt; see the notes after the results.", "structure": {"cell": {"a": 5.86}, "sites": [["Fe", "4a", 0, 0, 0], ["Fe", "4c", 0.25, 0.25, 0.25], ["Mn", "4b", 0.5, 0.5, 0.5], ["Al", "4d", 0.75, 0.75, 0.75]], "relaxed_in": "r²SCAN", "starting_structure": "a calculated one from the Alexandria database"}, "values": {"plasma_frequency_eV": 5.48, "rms_fermi_velocity_1e5_m_per_s": 6.63, "resistivity_times_mean_free_path_1e-16_ohm_m2": 12.6, "spin_polarisation_of_current_percent": 94}, "ground_state": {"method": "r²SCAN", "program": "dft", "energy_above_hull_meV_per_atom": 14, "magnetic_order": "ferromagnetic"}, "notes_on_the_results": {"notes": ["The mean plasma frequency is 5.39 eV for the majority spin and 0.95 eV for the minority spin, which add in squares. In these sums the two spins have 0.19 and 0.13 states per eV and atom, with root-mean-square velocities of 8.49 and 1.80 × 10⁵ m/s. With one relaxation time, the current's spin polarisation is 94%, in favour of the majority spin.", "The remaining notes are on the crystal's structure and ground state.", "The crystal's relaxation moved far from the starting structure.", "The crystal's relaxation began in space group Imm2 with 4 atoms in the primitive cell, and ended within 0.03 Å of the higher symmetry of space group F-43m."]}, "run_times": {"this_property": ["r²SCAN single point with band energies, 3 runs (4 atoms, 16×16×16 k-mesh, spin-polarised): from 24 s (bands at 56 k-points) to 39 s (bands at 320 k-points) on 4 vCPUs (Intel Xeon), summing to 91 s.", "BoltzTraP2, band interpolation and Boltzmann transport, 2 runs (4 atoms, 7 bands): 21 s (56 irreducible k-points) and 23 s (145 irreducible k-points) on 4 vCPUs (Intel Xeon).", "Together these used 9.0 vCPU-minutes."]}}